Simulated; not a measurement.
{"formula": "Cd2GeO4", "space_group": "Fddd", "property": "spin–orbit splittings at the band edges", "method": {"name": "r²SCAN with spin–orbit coupling", "program": "dft", "known_error": "In our tests on 11 semiconductors with no atom heavier than tellurium, r²SCAN's split-off energies were typically 5% under the measured ones (in Carrier and Wei, arXiv:cond-mat/0403409), while its gaps are usually too narrow, and its spin splittings have had only one test against measurement (Sakano et al., arXiv:1205.3005)."}, "notes": ["The bands, and so the gap, were made self-consistent with spin–orbit coupling, with no atom moved.", "The crystal has an inversion, which with time reversal keeps every level twofold, so no band's spins are split.", "Coordinates of k are in the reciprocal axes of the conventional cell.", "The remaining notes are on the crystal's structure and ground state.", "The gap of an oxide of Zn, Cd, In or tetravalent Sn in r²SCAN is often half the real one."], "values": {"r²SCAN_gap_without_the_coupling_eV": 1.66, "r²SCAN_gap_with_the_coupling_eV": 1.65, "valence_top_at": "near k = (0.61, 0, 0)", "conduction_bottom_at": "Γ", "valence_spin_splitting_meV": 0, "valence_spin_splitting_coefficient_α_eV_Å": 0, "conduction_spin_splitting_meV": 0, "conduction_spin_splitting_coefficient_α_eV_Å": 0}, "measured": ["Measured on Cd2GeO4 (amorphous): optical gap 3.4 eV."], "structure": {"origin_choice": 2, "cell": {"a": 6.176, "b": 10.076, "c": 11.943}, "sites": [["Cd", "16f", 0.125, 0.4396, 0.125], ["Ge", "8a", 0.125, 0.125, 0.125], ["O", "32h", 0.0344, 0.2619, 0.4513]], "relaxed_in": "r²SCAN", "starting_structure": "a calculated one from the Alexandria database"}, "ground_state": {"method": "r²SCAN", "program": "dft", "energy_above_hull_meV_per_atom": 7, "magnetic_order": "none"}, "notes_on_the_results": {"notes": ["Without the coupling, neither edge is a threefold level that lies clear of the other bands, so no split-off energy is given.", "The remaining notes are on the crystal's structure and ground state.", "The crystal lies 7 meV per atom above another structure of this formula, a measured one (COD 1525661) in space group Pnma."]}, "run_times": {"this_property": ["r²SCAN+SOC single point with band energies (14 atoms, 48 k-points, with a search for the band edges over many further k-points): 12 s on 16 vCPUs (Intel Xeon)."]}}